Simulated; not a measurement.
{"formula": "FeRh6Ir5", "space_group": "Immm", "property": "plasma frequency and Fermi velocity", "method": {"name": "r²SCAN", "program": "The DFT code and BoltzTraP2 26.3.1", "known_error": "In our tests on 28 metals, its plasma frequencies missed the measured ones by 13% in the median and were mostly too high, most of all in the magnets Fe and FeSn, at 1.7 and 2.6 times the measured."}, "notes": ["BoltzTraP2 interpolated the bands from 14076 irreducible k-points. The sums over the Fermi surface are at 300 K, without spin–orbit coupling. The plasma frequency is Drude's, unscreened. All electrons are taken to have one mean free path λ, which isn't calculated. Correlations that make electrons heavier are left out.", "These are the figures of the magnetic order that is given, and can change much with that order.", "The remaining notes are on the crystal's structure and ground state.", "r²SCAN puts the magnetic metals Cr, Fe and Co too low in energy beside many of their compounds, so one that has been made can seem unstable, most of all where that element is among its competing phases.", "r²SCAN can give a metal moments that are too large, or that the real one lacks, and can choose the wrong order."], "values": {"plasma_frequency_eV": 4.09, "rms_fermi_velocity_1e5_m_per_s": 3.0, "resistivity_times_mean_free_path_1e-16_ohm_m2": 9.77, "lowest_plasma_frequency_eV": 3.65, "highest_plasma_frequency_eV": 4.4, "resistivity_times_mean_free_path_along_best_axis_1e-16_ohm_m2": 8.56, "resistivity_times_mean_free_path_along_worst_axis_1e-16_ohm_m2": 11.8}, "structure": {"cell": {"a": 3.802, "b": 7.649, "c": 11.403}, "sites": [["Fe", "2a", 0, 0, 0], ["Rh", "4h", 0, 0.2504, 0.5], ["Rh", "8l", 0, 0.2485, 0.1655], ["Ir", "2d", 0.5, 0, 0.5], ["Ir", "4i", 0, 0, 0.3322], ["Ir", "4j", 0.5, 0, 0.1648]], "relaxed_in": "r²SCAN", "starting_structure": "a calculated one from the Alexandria database"}, "ground_state": {"method": "r²SCAN", "program": "dft", "energy_above_hull_meV_per_atom": 20, "magnetic_order": "antiferromagnetic"}, "notes_on_the_results": {"notes": ["The plasma frequency is 4.40 eV along a, 4.20 along b and 3.65 along c, with a root mean square of 4.09. On their own k-mesh, these sums have 0.98 states per eV and atom at the Fermi level.", "The resistivity times λ is 8.56 × 10⁻¹⁶ Ω m² along a, 9.45 along b and 11.8 along c, with a harmonic mean of 9.77."]}, "run_times": {"this_property": ["r²SCAN single point with band energies, 110 runs (24 atoms, 270 k-points, spin-polarised): from 46 s (bands at 50 k-points) to 5.5 min (bands at 236 k-points) on 16 vCPUs, summing to 4.8 h.", "BoltzTraP2, band interpolation and Boltzmann transport, 5 runs (24 atoms, 42 bands): from 6 s (50 irreducible k-points) to 32 s (1,890 irreducible k-points) on 4 vCPUs (AMD EPYC), summing to 62 s.", "BoltzTraP2, band interpolation and Boltzmann transport, 2 runs (24 atoms, 42 bands): 1.8 min (5,112 irreducible k-points) and 14 min (14,076 irreducible k-points) on 32 vCPUs (Intel Xeon).", "Together these used 85 vCPU-hours."]}}